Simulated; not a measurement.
{"formula": "Fe3Ni12Cu", "space_group": "P4/mmm", "property": "magnetocrystalline anisotropy and orbital moments", "method": {"name": "r²SCAN with spin–orbit coupling, in the projected form, by second variation, summed by tetrahedra", "program": "dft", "known_error": "On 20 ferromagnetic metals in our tests, given their measured structures and orders, it had the measured easy direction for 16 and the anisotropy constant within a factor of two for 10, but another order can reverse its sign. r²SCAN has no unique form for spins that can tilt. On 60 random magnets with small cells, in the DFT code but with smearing, older PAW data and coarser k-meshes, the spin–orbit part in its multicollinear form, which we trust less, differed from the projected form's by a median of 21%, and had the other sign for 6. In the projected form, second variation came within 10% of self-consistent runs for 56 of the 58 of those that had both."}, "notes": ["The anisotropy is for 0 K, and includes the dipolar energy. We haven't tested the orbital moments against measurements.", "An element's sites are numbered as they come in the structure.", "The remaining notes are on the crystal's structure and ground state.", "r²SCAN puts the magnetic metals Cr, Fe and Co too low in energy beside many of their compounds, so one that has been made can seem unstable, most of all where that element is among its competing phases.", "r²SCAN can give a metal moments that are too large, or that the real one lacks, and can choose the wrong order."], "structure": {"cell": {"a": 3.512, "c": 14.021}, "sites": [["Fe", "1a", 0, 0, 0], ["Fe", "2g", 0, 0, 0.2525], ["Ni", "1c", 0.5, 0.5, 0], ["Ni", "1d", 0.5, 0.5, 0.5], ["Ni", "2h", 0.5, 0.5, 0.2496], ["Ni", "4i", 0, 0.5, 0.1251], ["Ni", "4i", 0, 0.5, 0.3742], ["Cu", "1b", 0, 0, 0.5]], "relaxed_in": "r²SCAN", "starting_structure": "a calculated one from the Alexandria database"}, "values": {"anisotropy_constant_MJ_per_m3": -0.28, "anisotropy_energy_meV_per_magnetic_atom": -0.02, "easy_plane_at_right_angles_to": "c", "direction_is_clear_of_the_k_point_error": true, "field_that_turns_it_out_of_the_plane_T": 0.6, "spin_magnetisation_T": 1.18, "orbital_moments_μB": {"spins along c": {"Fe1": 0.051, "Fe2": 0.053, "Ni1": 0.043, "Ni2": 0.056, "Ni3": 0.041, "Ni4": 0.044, "Ni5": 0.042}, "spins along a": {"Fe1": 0.052, "Fe2": 0.051, "Ni1": 0.044, "Ni2": 0.048, "Ni3": 0.041, "Ni4": 0.044, "Ni5": 0.044}}}, "ground_state": {"method": "r²SCAN", "program": "dft", "energy_above_hull_meV_per_atom": 10, "magnetic_order": "ferromagnetic"}, "notes_on_the_results": {"notes": ["Spin–orbit coupling is added to the collinear state by second variation. In r²SCAN the spin moments within atomic spheres are Fe1 3.17, Fe2 3.15, Ni1 0.80, Ni2 0.68, Ni3 0.79, Ni4 0.81, Ni5 0.72 μB. The magnetic atoms are taken to be those of Fe1, Fe2, Ni1, Ni2, Ni3, Ni4 and Ni5.", "The spins lie in the plane at right angles to c. Along c they cost 0.0203 meV per magnetic atom more, so K = −0.283 MJ/m³, to within about 0.021 from the k-points and how they are summed.", "In meV per magnetic atom, the energy along a less that along c is made of −0.0156 from spin–orbit coupling in second variation with smearing, +0.0000 from removing the smearing and −0.0048 from the dipolar fields between the atoms (without a sample's shape). Half the change in each element's spin–orbit energy is Fe −0.0004, Ni −0.0136, Cu −0.0015. That splits what two elements cause together equally between them, and would add up to the first part if second order were exact.", "Orbital moments are means over a site's atoms, projected on orthogonalised (Löwdin) atomic orbitals, in second variation, and positive where parallel to the atom's spin.", "As a magnet it has no easy axis, and so no magnetic hardness.", "The dipolar part is summed over the spin density of the run without spin–orbit coupling. It leaves out each atom's field on itself, taking an atom to be all the points that lie nearest to it.", "In its projected form, r²SCAN sees the spin density only along the direction that is being tested, so a tilt of the spins away from that direction has no exchange field.", "The finest k-mesh has 2,904 points. The directions' energies are summed on it by tetrahedra, which have no smearing but converge more slowly with the k-mesh. The density, the spin and orbital moments and the elements' shares have a Gaussian smearing of 0.1 eV. The PAW data and the cutoff, of 561 eV, are the defaults of the DFT code."]}, "run_times": {"this_property": ["r²SCAN single point (16 atoms, 363 k-points, spin-polarised): 21 s on 8 vCPUs (Intel Xeon).", "NumPy and SciPy, dipolar sum over the spin density: 4 s on 8 vCPUs (Intel Xeon).", "r²SCAN single point with force-theorem magnetic anisotropy, continued from the converged state (16 atoms, 363 k-points, 2,904-point k-mesh for the non-self-consistent bands, spin-polarised): 4.1 min on 8 vCPUs (Intel Xeon).", "Together these used 36 vCPU-minutes."]}}